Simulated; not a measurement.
{"material": "AlN with Zn on 8.33% of the cation sites and Si on 8.33% of the cation sites, as a (0001) film at +1% biaxial strain", "wanted": "its permittivity, stiffness and piezoelectric constants", "series": ["AlN with 4 X on cation sites and 4 Si on cation sites, in a cell of 48 formula units, as a film at +1% strain: the element X changes", "AlN with 4 Zn on cation sites and 4 X on cation sites, in a cell of 48 formula units, as a film at +1% strain: the element X changes", "AlN with 4 Zn on cation sites and 4 Si on cation sites, in a cell of 48 formula units, as a film: the strain changes", "AlN with n Zn on cation sites and n Si on cation sites, in a cell of 48 formula units, as a film at +1% strain: the number n changes"], "method": "Plane-wave PAW DFT in our DFT code, at 0 K, in a neutral periodic cell of 48 formula units, Al40Zn4Si4N48, with a smooth cutoff centred at 570 eV (510 in HSE06). Structures were searched with the learned potential PET-MAD, and relaxed on the forces of r²SCAN+rVV10. The cations are in one fixed quasi-random arrangement. The film is a bulk cell with no surfaces, whose plane is held at this strain from the same composition's stress-free wurtzite phase (positive is tensile). Its height is free. Values in r²SCAN, PBEsol and LDA are each relaxed again in that functional, on its own lattice. Gaps are between the last filled and the first empty level on four k-points that include Γ, after a search for lower electronic states, and HSE06's are on the r²SCAN+rVV10 structures. Optical permittivities and Born charges are by perturbation theory, on k-points that our DFT code refines. The ions' harmonic response, the stiffness and the Berry phases are by finite differences on the k-point (¼, ¼, ¼).", "definitions": "Permittivities are relative and at fixed strain, stiffnesses are at fixed field, and piezoelectric constants are the proper ones. All are those of one domain, with no part from moving walls, hopping defects or a change of phase. Axis 3 is c, from a cation to the anion that it bonds along c, and the tensors are averaged about it. d33f = e33/C33 and e31f = e31 − e33·C13/C33 are a clamped film's, kt² = e33²/(e33² + ε₀·ε33·C33), and the sound speed is the longitudinal one at open circuit. Stiffnesses are the slopes of the stress in the strained state, and C13 is that of σ3. The effective polar frequency is that at which one vibration with all the Born charges' strength would give the ions' part of the permittivity. The shifts are means along axis 3, for a field or a strain along it, and linearity is tested only there. Coordinations are Hoppe's effective ones.", "known_errors": ["Mean errors of r²SCAN+rVV10 against measurements at room temperature, with marks that were set beforehand: undoped wurtzites' stiffness, 5% on 15 values (mark 10%); undoped wurtzites' piezoelectric constants, 17% on 6 values (mark 20%); undoped wurtzites' static permittivity, 8% on 5 values (mark 15%); AlScN's stiffness, 5% on 14 values (mark 10%) and 8% on 6 changes with doping (mark 50%); AlScN's piezoelectric constants e, 10% on 11 values (mark 20%) and 22% on 2 changes with doping (mark 50%); AlScN's piezoelectric constants d, 13% on 7 values (mark 30%); d33 in wurtzite alloys other than AlScN, 57% on 4 values (mark 30%), which misses; their gain in d33, 37% on 6 changes with doping (mark 50%); AlN alloys' coupling, 36% on 7 values (mark 30%) and 65% on 2 changes with doping (mark 50%), which misses; AlN alloys' sound speed, 6% on 5 values (mark 7%) and 20% on 3 changes with doping (mark 50%); AlN alloys' static permittivity, 19% on 8 values (mark 20%); wurtzites' optical permittivity, 12% on 11 values (mark 10%) and 37% on 5 changes with doping (mark 50%), which misses.", "For AlN and its alloys alone, the sizes were off by these amounts: static permittivity −35 to +15% (9 values); constants e −13 to +24% (14 values); constants d −22 to +28% (9 values); coupling −4 to +94% (7 values); stiffness −16 to +14% (19 values); optical permittivity −6 to −3% (3 values).", "Most alloys' measured values are films' or resonators', and laboratories differ by up to about half, so that error may not all be the method's. Strained films, GaN's piezoelectric constants and hosts other than AlN, GaN and ZnO weren't checked against measurements.", "Against denser k-meshes, in three alloys, the semilocal permittivities, stiffnesses and e33 moved by 0.2% at most, and the shears' e by under 2%.", "In 8 polar cells VASP, along our DFT code's patterns of shifts, differed on average by 12.6% in the ions' part of ε33, 1.2% in e33 and 0.3% in C33.", "In 12 nitride alloys, the standard deviation between two or three quasi-random arrangements was 0 to 8% in e33, 1 to 12% in d33f and 0 to 5% in ε33."], "phases": {"wurtzite": {"static_permittivity_33": {"r²SCAN+rVV10": 9.73, "r²SCAN": 9.76, "PBEsol": 10.46, "LDA": 10.17}, "static_permittivity_11": {"r²SCAN+rVV10": 8.33, "r²SCAN": 8.36, "PBEsol": 8.86, "LDA": 8.63}, "optical_permittivity_33": {"r²SCAN+rVV10": 4.55, "r²SCAN": 4.53, "PBEsol": 4.97, "LDA": 4.86}, "optical_permittivity_11": {"r²SCAN+rVV10": 4.36, "r²SCAN": 4.34, "PBEsol": 4.73, "LDA": 4.63}, "e33_C_per_m2": {"r²SCAN+rVV10": 1.58, "r²SCAN": 1.53, "PBEsol": 1.68, "LDA": 1.75}, "e31_C_per_m2": {"r²SCAN+rVV10": -0.51, "r²SCAN": -0.48, "PBEsol": -0.55, "LDA": -0.58}, "e15_C_per_m2": {"r²SCAN+rVV10": -0.25, "r²SCAN": -0.23, "PBEsol": -0.27, "LDA": -0.29}, "d33f_pm_per_V": {"r²SCAN+rVV10": 4.49, "r²SCAN": 4.35, "PBEsol": 5.18, "LDA": 5.14}, "e31f_C_per_m2": {"r²SCAN+rVV10": -0.99, "r²SCAN": -0.93, "PBEsol": -1.1, "LDA": -1.15}, "thickness_coupling_kt2_percent": {"r²SCAN+rVV10": 7.6, "r²SCAN": 7.1, "PBEsol": 8.6, "LDA": 9.1}, "C33_GPa": {"r²SCAN+rVV10": 353, "r²SCAN": 352, "PBEsol": 324, "LDA": 340}, "C11_GPa": {"r²SCAN+rVV10": 378, "r²SCAN": 376, "PBEsol": 351, "LDA": 369}, "C12_GPa": {"r²SCAN+rVV10": 124, "r²SCAN": 121, "PBEsol": 121, "LDA": 129}, "C13_GPa": {"r²SCAN+rVV10": 106, "r²SCAN": 103, "PBEsol": 105, "LDA": 111}, "C44_GPa": {"r²SCAN+rVV10": 119, "r²SCAN": 120, "PBEsol": 109, "LDA": 113}, "sound_speed_along_c_km_per_s": {"r²SCAN+rVV10": 10.46, "r²SCAN": 10.44, "PBEsol": 10.11, "LDA": 10.26}, "gap_eV": {"r²SCAN+rVV10": 3.7, "r²SCAN": 3.71, "PBEsol": 3.06, "LDA": 3.3, "HSE06": 4.54}, "lattice_constants_A": {"r²SCAN+rVV10": [3.132, 4.959], "r²SCAN": [3.136, 4.967], "PBEsol": [3.14, 4.966], "LDA": [3.115, 4.926]}, "what_explains_them_in_r²SCAN+rVV10": {"c_over_a": 1.584, "mean_u": 0.3834, "least_and_most_buckling_of_a_column_A": [0.49, 0.65], "volume_per_cation_site_A3": 21.06, "density_g_per_cm3": 3.491, "by_element": {"Al": {"coordination": 3.9, "bond_A": 1.893, "bader_charge_e": 2.5, "born_charge_11_33_e": [2.56, 2.72], "shift_against_N_pm_per_MV_per_cm": 0.23, "shift_against_N_pm_per_percent_of_strain": 1.0}, "Zn": {"coordination": 4.0, "bond_A": 2.023, "bader_charge_e": 1.1, "born_charge_11_33_e": [1.77, 1.9], "shift_against_N_pm_per_MV_per_cm": 0.23, "shift_against_N_pm_per_percent_of_strain": 0.91}, "Si": {"coordination": 3.9, "bond_A": 1.786, "bader_charge_e": 3.13, "born_charge_11_33_e": [3.08, 3.34], "shift_against_N_pm_per_MV_per_cm": 0.17, "shift_against_N_pm_per_percent_of_strain": 0.84}, "N": {"coordination": 3.8, "bond_A": 1.887, "bader_charge_e": -2.44, "born_charge_11_33_e": [-2.54, -2.7]}}, "mean_stress_in_the_plane_GPa": 4.5, "effective_polar_frequency_11_33_per_cm": [640, 596], "ions'_part_of_the_permittivity_33": {"linear": 5.18, "between fields of ±1 MV/cm": 5.18}, "with_the_ions_clamped": {"e33_C_per_m2": -0.43, "C33_GPa": 463}, "ions'_part_of_e33_C_per_m2": {"linear": 2.02, "between strains of ±0.5%": 2.02}}}}, "changes": {"from": "AlN with Zn on 8.33% of the cation sites and Si on 8.33% of the cation sites, as a (0001) film at 0% biaxial strain", "the wurtzite phase's static permittivity along c": {"r²SCAN+rVV10": 0.19, "r²SCAN": 0.19, "PBEsol": 0.23, "LDA": 0.23, "methods_agree_on_the_sign": "yes"}, "the wurtzite phase's e33, in C/m²": {"r²SCAN+rVV10": 0.18, "r²SCAN": 0.19, "PBEsol": 0.2, "LDA": 0.21, "methods_agree_on_the_sign": "yes"}, "the wurtzite phase's d33 with its plane clamped, in pm/V": {"r²SCAN+rVV10": 0.82, "r²SCAN": 0.81, "PBEsol": 0.98, "LDA": 0.96, "methods_agree_on_the_sign": "yes"}, "the wurtzite phase's thickness coupling kt², in %": {"r²SCAN+rVV10": 1.9, "r²SCAN": 1.8, "PBEsol": 2.2, "LDA": 2.3, "methods_agree_on_the_sign": "yes"}, "the wurtzite phase's C33, in GPa": {"r²SCAN+rVV10": -28, "r²SCAN": -27, "PBEsol": -28, "LDA": -29, "methods_agree_on_the_sign": "yes"}}, "r²SCAN+rVV10_structure_of_the_wurtzite_phase": {"cell_A": [[9.395, 0.0, 0.0], [0.0, 10.848, 0.0], [0.0, 0.0, 9.918]], "fractional_positions": {"Al": "0.9988 0.9990 0.9989; 0.1676 0.2495 0.9977; 0.0014 0.1672 0.2495; 0.1656 0.4145 0.2499; 0.0018 0.9994 0.5011; 0.1691 0.2483 0.5021; 0.9994 0.1671 0.7502; 0.1678 0.4163 0.7472; 0.0000 0.4990 0.9961; 0.1696 0.7494 0.9972; 0.9986 0.6649 0.2516; 0.1684 0.9183 0.2511; 0.0012 0.5020 0.5026; 0.1619 0.7520 0.5024; 0.0000 0.6677 0.7509; 0.1658 0.9170 0.7520; 0.3347 0.9983 0.9960; 0.5008 0.2512 0.9991; 0.3337 0.1660 0.2498; 0.4979 0.4162 0.2467; 0.4965 0.2485 0.5029; 0.3347 0.1645 0.7512; 0.3330 0.5018 0.9985; 0.4989 0.7468 0.9949; 0.5015 0.9206 0.2517; 0.5022 0.7520 0.5006; 0.5004 0.9159 0.7520; 0.8320 0.2523 0.9964; 0.6638 0.1677 0.2517; 0.6647 0.9998 0.5004; 0.8331 0.2474 0.5006; 0.6653 0.1669 0.7504; 0.8330 0.4172 0.7489; 0.6675 0.5004 0.9952; 0.8320 0.7504 0.9963; 0.8306 0.9201 0.2535; 0.6650 0.5005 0.5006; 0.8353 0.7524 0.5020; 0.6678 0.6672 0.7484; 0.8339 0.9174 0.7503", "Zn": "0.3328 0.9999 0.5046; 0.5005 0.4164 0.7514; 0.3342 0.6686 0.7488; 0.6673 0.0008 0.9989", "Si": "0.3333 0.6619 0.2510; 0.3319 0.4976 0.5002; 0.8355 0.4170 0.2524; 0.6689 0.6652 0.2538", "N": "0.9984 0.9996 0.1915; 0.1661 0.2518 0.1899; 0.0006 0.1688 0.4399; 0.1730 0.4223 0.4407; 0.9999 0.0027 0.6918; 0.1659 0.2497 0.6927; 0.9989 0.1679 0.9436; 0.1676 0.4176 0.9415; 0.9907 0.4948 0.1946; 0.1773 0.7417 0.1965; 0.9979 0.6644 0.4394; 0.1569 0.9104 0.4361; 0.0001 0.4995 0.6914; 0.1556 0.7549 0.6885; 0.0006 0.6652 0.9468; 0.1649 0.9153 0.9462; 0.3342 0.9986 0.1901; 0.5001 0.2524 0.1927; 0.3322 0.1773 0.4360; 0.4911 0.4242 0.4399; 0.3323 0.9984 0.7067; 0.4992 0.2410 0.6887; 0.3337 0.1678 0.9445; 0.4993 0.4200 0.9596; 0.3301 0.5076 0.1959; 0.5017 0.7338 0.1987; 0.3331 0.6565 0.4328; 0.5079 0.9099 0.4368; 0.3239 0.4962 0.6711; 0.5116 0.7529 0.6850; 0.3328 0.6648 0.9527; 0.4927 0.9081 0.9426; 0.6675 0.0025 0.2035; 0.8321 0.2633 0.1943; 0.6661 0.1702 0.4417; 0.8339 0.4169 0.4305; 0.6681 0.0005 0.6919; 0.8343 0.2521 0.6898; 0.6674 0.1786 0.9392; 0.8342 0.4190 0.9411; 0.6781 0.5047 0.1991; 0.8221 0.7448 0.1948; 0.6687 0.6649 0.4299; 0.8342 0.9168 0.4435; 0.6779 0.5053 0.6849; 0.8341 0.7495 0.6910; 0.6672 0.6653 0.9420; 0.8436 0.9104 0.9388"}}, "run_times": ["one phase's search with PET-MAD, and its r²SCAN+rVV10 relaxations in our DFT code (96 atoms): 165 s on 4 vCPUs (AMD EPYC).", "one phase's search with PET-MAD, and its r²SCAN+rVV10 relaxations in our DFT code (96 atoms): 112 s on 8 vCPUs (AMD EPYC).", "one phase's r²SCAN+rVV10 relaxations in our DFT code as a clamped film, with starts and steps from PET-MAD (96 atoms): 101 s on 8 vCPUs (AMD EPYC).", "r²SCAN+rVV10 relaxations and responses to fields and strains, for 1 phase, in our DFT code (96 atoms): 804 s on 16 vCPUs (Intel Xeon 6975P-C).", "the phases relaxed again in r²SCAN, in our DFT code, with steps from PET-MAD (96 atoms): 54 s on 8 vCPUs (AMD EPYC).", "r²SCAN relaxations and responses to fields and strains, for 1 phase, in our DFT code (96 atoms): 388 s on 16 vCPUs (AMD EPYC).", "the phases relaxed again in PBEsol, in our DFT code, with steps from PET-MAD (96 atoms): 43 s on 8 vCPUs (AMD EPYC).", "PBEsol relaxations and responses to fields and strains, for 1 phase, in our DFT code (96 atoms): 439 s on 16 vCPUs (Intel Xeon 6975P-C).", "the phases relaxed again in LDA, in our DFT code, with steps from PET-MAD (96 atoms): 37 s on 8 vCPUs (AMD EPYC).", "LDA relaxations and responses to fields and strains, for 1 phase, in our DFT code (96 atoms): 507 s on 16 vCPUs (Intel Xeon).", "HSE06 single points in our DFT code, with a search for lower electronic states (96 atoms): 10 s on one H100."]}